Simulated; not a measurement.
{"formula": "Cu2Mg3(AsO4)3", "space_group": "C2/c", "property": "relaxed structure and formation energy", "method": {"name": "r²SCAN", "program": "dft", "known_error": "On oxides and halides in our tests, it missed measured formation enthalpies by 0.07 eV per atom and volumes by 1% on average. Its competing phases and elements may have used any of our builds. Put on one zero, their energies agreed within 0.13 meV per atom in nine of ten, but about one magnetic run in fifty ended in another state."}, "notes": ["A learned potential took the relaxation's first steps, and DFT finished it. No distortion of lower symmetry was looked for, except any that an order of spins or orbitals brings, so the crystal may be unstable against one.", "The hull is built from a list of measured and predicted phases of these elements, in the same method. Most of those were relaxed by a learned potential and then loosely by DFT, which in a few left the potential's cell as it was.", "In our tests the cohesive energies of 22 transition metals missed by 0.4 eV per atom on average, and a compound carries its elements' errors in proportion.", "A label such as Cu1 counts that element's sites, in the structure's order.", "The formation energy is relative to fcc Cu, hcp Mg, black As (not its usual form) and O₂ molecules.", "Our list of phases has no other structure of this formula, so none was compared.", "The relaxed crystal is itself among the listed phases, one from the Materials Project.", "r²SCAN binds monovalent Cu in oxides too weakly against divalent Cu and the metal, by about 0.1 eV for each Cu atom in our test against measurement. So it makes Cu₂O unstable against CuO and Cu, though the real one is stable.", "r²SCAN can choose the wrong magnetic order, or give one to a crystal that really has none."], "caution": "Some of these results are doubtful; see the notes after them.", "values": {"formation_energy_eV_per_atom": -1.831, "energy_above_hull_meV_per_atom": 0, "cohesive_energy_eV_per_atom": 4.61, "band_gap_eV": 0.46, "gap_is_direct": false, "least_direct_gap_eV": 0.47, "density_g_per_cm3": 4.32, "volume_Å3_per_atom": 11.86, "magnetic_order": "antiferromagnetic", "kind_of_order_is_decided_in_this_method": false, "net_moment_μB_per_formula_unit": 0.0, "dimensions_of_bonding": 3, "is_polar": false, "nearest_neighbours_Å": {"As–O": 1.68, "Cu–O": 1.86, "Mg–O": 2.04}, "neighbours": {"Cu1": "2 O at 1.86 Å (180° apart)", "Cu2": "4 O (2 at 1.91 and 2 at 1.94 Å) [CuO₄ square, angles 79 to 99°]", "Mg1": "6 O (4 at 2.09 and 2 at 2.13 Å)", "Mg2": "6 O at 2.04 to 2.13 Å [MgO₆ octahedron, angles 77 to 108°]", "As1 and As2": "4 O at 1.68 to 1.72 Å [AsO₄ tetrahedron, angles 92 to 116°]", "O1, O4 and O6": "1 As at 1.68 Å and 2 Mg at 2.06 to 2.13 Å", "O2, O3 and O5": "1 As at 1.70 to 1.72 Å, 1 Cu at 1.86 to 1.94 Å and 1 Mg at 2.04 to 2.13 Å"}, "shortest_distances_of_other_pairs_Å": {"Cu–Mg": 3.1, "Mg–Mg": 3.19, "Cu–Cu": 3.36}, "lowest_mixture_of_other_formulas": [{"formula": "Mg2As2O7", "space_group": "C2/m", "share_of_atoms": 0.825, "formation_energy_eV_per_atom": -2.047, "structure_is_from": "the Materials Project"}, {"formula": "CuO", "space_group": "C2/c", "share_of_atoms": 0.15, "formation_energy_eV_per_atom": -0.771, "structure_is_from": "the Materials Project"}, {"formula": "Cu", "share_of_atoms": 0.025}], "energy_above_that_mixture_meV_per_atom": -26}, "structure": {"cell": {"a": 11.907, "b": 12.88, "c": 6.711, "beta": 112.84}, "sites": [["Cu", "4a", 0, 0, 0], ["Cu", "4e", 0, 0.4977, 0.25], ["Mg", "4e", 0, 0.7419, 0.25], ["Mg", "8f", 0.2126, 0.1573, 0.6192], ["As", "4e", 0, 0.2889, 0.25], ["As", "8f", 0.2321, 0.1177, 0.1228], ["O", "8f", 0.0363, 0.2197, 0.4782], ["O", "8f", 0.1075, 0.3819, 0.2668], ["O", "8f", 0.1155, 0.3911, 0.8158], ["O", "8f", 0.162, 0.1728, 0.8787], ["O", "8f", 0.1695, 0.0022, 0.6109], ["O", "8f", 0.2151, 0.1891, 0.3188]], "relaxed_in": "r²SCAN", "before_relaxation": {"source": "a calculated one from the Materials Project", "space_group": "C2/c", "cell": {"a": 12.062, "b": 13.049, "c": 6.823, "beta": 113}, "sites": [["Cu", "4a", 0, 0, 0], ["Cu", "4e", 0, 0.497, 0.25], ["Mg", "4e", 0, 0.7434, 0.25], ["Mg", "8f", 0.2133, 0.1574, 0.6205], ["As", "4e", 0, 0.2869, 0.25], ["As", "8f", 0.2322, 0.1178, 0.1235], ["O", "8f", 0.0354, 0.216, 0.4783], ["O", "8f", 0.1071, 0.3811, 0.2648], ["O", "8f", 0.1146, 0.3902, 0.8146], ["O", "8f", 0.1612, 0.1726, 0.8773], ["O", "8f", 0.1687, 0.0029, 0.6114], ["O", "8f", 0.2149, 0.1894, 0.3205]]}}, "notes_on_the_results": {"notes": ["The lowest orders that were compared lie within 1 meV per magnetic atom of each other, so in this method the crystal would order only below about 10 K, if at all, unless other pairs of spins couple more strongly.", "Through its 2 O, Cu1 shares corners with 2 Mg and 2 As. Through its 4 O, Cu2 shares edges with 1 Mg and 1 As, and corners with 2 Mg and 2 As. Through its 6 O, Mg1 shares edges with 1 Cu and 2 Mg, and corners with 6 As. Through its 6 O, Mg2 shares edges with 2 Mg, and corners with 2 Cu and 6 As. Through its 4 O, As1 shares an edge with 1 Cu, and corners with 6 Mg. Through its 4 O, As2 shares corners with 2 Cu and 6 Mg.", "The magnetic order is undecided, since the lowest states are too close to rank with confidence.", "The band gap is indirect, from Γ to the zone-boundary point k = (0, 0, 0.5). The least direct gap lies at Γ. Here k is in the reciprocal axes of the conventional cell.", "Without a U, the gap in r²SCAN of a compound with moments on an open d shell can be several times too narrow."]}, "run_times": {"relaxation_and_ground_state": ["The learned potential PET-MAD, first guess at the structure, which DFT may not use (40 atoms): 10 s on 4 vCPUs (Intel Xeon).", "r²SCAN single point, 17 runs: from 11 s (40 atoms, 45 k-points, light settings) to 62 s (80 atoms, 24 k-points, spin-polarised, light settings) on 16 vCPUs (AMD EPYC), summing to 9.8 min.", "r²SCAN relaxation (40 atoms, 45 k-points, spin-polarised, 6 steps): 39 s on 16 vCPUs (AMD EPYC).", "r²SCAN single point with band energies, 2 runs (40 atoms, 90 k-points, spin-polarised): 2.3 min (bands at 75 k-points) and 3.1 min (bands at 109 k-points) on 16 vCPUs (AMD EPYC).", "Together these used 4.2 vCPU-hours."]}}